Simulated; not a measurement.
{"formula": "CsRb3Mg2Sn2", "space_group": "Pm", "property": "spin–orbit splittings at the band edges", "method": {"name": "r²SCAN with spin–orbit coupling", "program": "dft", "known_error": "In our tests on 11 semiconductors with no atom heavier than tellurium, r²SCAN's split-off energies were typically 5% under the measured ones (in Carrier and Wei, arXiv:cond-mat/0403409), while its gaps are usually too narrow, and its spin splittings have had only one test against measurement (Sakano et al., arXiv:1205.3005)."}, "notes": ["The bands, and so the gap, were made self-consistent with spin–orbit coupling, with no atom moved.", "Coordinates of k are in the reciprocal axes of the conventional cell."], "caution": "The crystal's structure or ground state is in some doubt; see the notes after the results.", "values": {"r²SCAN_gap_without_the_coupling_eV": 0.44, "r²SCAN_gap_with_the_coupling_eV": 0.44, "valence_top_at": "zone-boundary point k = (0.5, 0, −0.5)", "conduction_bottom_at": "near k = (0.01, 0, 0)", "valence_spin_splitting_meV": 0, "valence_spin_splitting_coefficient_α_eV_Å": "under 0.05", "conduction_spin_splitting_meV": 4, "conduction_spin_splitting_coefficient_α_eV_Å": 0.27}, "structure": {"cell": {"a": 7.29, "b": 6.745, "c": 7.497, "beta": 104.75}, "sites": [["Cs", "1a", 0, 0, 0], ["Rb", "1a", 0.3424, 0, 0.6679], ["Rb", "1b", 0.0772, 0.5, 0.3886], ["Rb", "1b", 0.7355, 0.5, 0.7228], ["Mg", "2c", 0.5417, 0.2501, 0.1968], ["Sn", "1a", 0.7783, 0, 0.4499], ["Sn", "1b", 0.3011, 0.5, 0.9465]], "relaxed_in": "r²SCAN", "starting_structure": "a calculated one from the Open Quantum Materials Database"}, "ground_state": {"method": "r²SCAN", "program": "dft", "energy_above_hull_meV_per_atom": 3, "magnetic_order": "none"}, "notes_on_the_results": {"notes": ["Without the coupling, neither edge is a threefold level that lies clear of the other bands, so no split-off energy is given.", "Spins at the valence edge: the band's two branches lie within 1 meV of each other. Near the zone-boundary point k = (0.5, 0, −0.5) they have no splitting that is linear in k, or one with a coefficient under 0.05 eV Å. The fit gives about 0.021, which is too small to be resolved here.", "Spins at the conduction edge: the band's two branches lie 4.1 meV apart. The edge lies 0.009 Å⁻¹ from Γ, where time reversal makes them meet, and under 1 meV lower than the band there. Near Γ they part by 2αk, with a linear coefficient α of 0.27 eV Å across [2 0 3] and next to nothing along it. The spins circle round the point at right angles to k, in Rashba's pattern. Their component along any one axis makes up at most 52% of their squared length, with each direction of k weighted by its splitting squared. Rashba's pattern makes up 100% of the spins' squared length, with the same weights.", "The remaining notes are on the crystal's structure and ground state.", "In r²SCAN, a gap as narrow as this crystal's is often half the real one, or less."]}, "run_times": {"this_property": ["r²SCAN+SOC single point with band energies (8 atoms, 40 k-points, with a search for the band edges over many further k-points): 71 s on 16 vCPUs (Intel Xeon)."]}}